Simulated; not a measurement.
{"formula": "Rb2USi3O9", "space_group": "P6_3/m", "property": "band gap", "method": {"name": "HSE06, without phonons or spin–orbit coupling", "program": "dft", "known_error": "We have no test on such magnets, and in our tests on four magnetic dioxides of actinides HSE06 missed the measured gap by 0.3 eV on average."}, "notes": ["Spin–orbit coupling, which is left out, splits a partly filled f shell, and may change this gap markedly.", "The remaining notes are on the crystal's structure and ground state.", "The ground state's moments on uranium are the spins alone, without the orbital moments that spin–orbit coupling brings. The real moments on uranium, and their order, may be quite different, or they may vanish.", "r²SCAN+U can choose the wrong magnetic order, or give one to a crystal that really has none."], "caution": "The crystal's structure or ground state is in some doubt; see the notes after the results.", "structure": {"cell": {"a": 7.224, "c": 10.643}, "sites": [["Rb", "4f", "1/3", "2/3", 0.0573], ["U", "2b", 0, 0, 0], ["Si", "6h", 0.3968, 0.1324, 0.25], ["O", "6h", 0.4917, 0.3926, 0.25], ["O", "12i", 0.0287, 0.7603, 0.6222]], "relaxed_in": "r²SCAN+U (U = 1 eV on uranium)", "starting_structure": "a guess, made by putting other elements into another crystal's structure, and relaxing or resizing it with learned potentials"}, "values": {"band_gap_eV": 3.55, "gap_type": "direct", "valence_top_at": "Γ", "conduction_bottom_at": "Γ", "least_direct_gap_eV": 3.55, "band_gap_with_spin_orbit_eV": null, "sizes_of_the_largest_moments_within_atomic_spheres_μB": {"U": 1.69}}, "ground_state": {"method": "r²SCAN+U", "program": "dft", "energy_above_hull_meV_per_atom": 0, "band_gap_eV": 2.18, "band_gap_with_spin_orbit_eV": 1.82, "magnetic_order": "antiferromagnetic", "kind_of_order_is_decided_in_this_method": false}, "notes_on_the_results": {"notes": ["The valence bands are as high at A, to within 0.01 eV.", "HSE06 with spin–orbit coupling isn't set up here for magnets. The change that the coupling makes in r²SCAN+U would leave a gap of 3.19 eV, but what it does to this partly filled shell there needn't hold in HSE06.", "The remaining notes are on the crystal's structure and ground state.", "The magnetic order is undecided, since the lowest states are too close to rank with confidence.", "The gap depends on the order: in r²SCAN+U and on the same k-points, another state, with a net moment of 2.0 μB per formula unit, has a gap that is 0.11 eV narrower."]}, "run_times": {"this_property": ["HSE06 single point with band energies, 2 runs (30 atoms, 18 k-points, bands at 2 k-points, spin-polarised): 7.1 to 10 min each on 16 vCPUs (Intel Xeon).", "PBEsol+U single point, 2 runs (30 atoms, 2×2×2 k-mesh, spin-polarised): 17 to 22 s each on 4 vCPUs (Intel Xeon).", "PBEsol+U search for the lowest filling of the orbitals (30 atoms, 2×2×2 k-mesh, spin-polarised, light settings): 2.3 min on 4 vCPUs (Intel Xeon).", "Together these used 4.8 vCPU-hours."]}}